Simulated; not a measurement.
{"material": "amorphous Ga₀.₅Si₀.₅O₁.₀₇N₀.₄₆ on monolayer MoS₂", "family": "amorphous insulators on monolayer channels", "design": {"channel": "MoS2", "host": "Si", "guest": "Ga", "share": 0.5, "nitrogen": 0.3}, "what": "one periodic stack of amorphous Ga₀.₅Si₀.₅O₁.₀₇N₀.₄₆ and monolayer MoS₂, with two interfaces", "formula": "Ga27Mo12H8N25O61S24Si27", "method": "A stack is periodic, with one perfect trigonal prismatic sheet of 12 formula units between the two faces of a film of the insulator. The film was melted and quenched alone by the learned potential PET-MAD, with every mass set to 25 u, and four hydrogens on each face, which extra anions balance (two H₂O in an oxide). Restraints kept it within 21 Å, the anions apart, and each hydrogen on an anion near its face. That potential, with D3's dispersion, laid the sheet on the film and set the stack's height. Then r²SCAN+rVV10 relaxed its atoms for up to about eight steps at Γ, and r²SCAN at one other k-point lined up the sheet and the film's middle by the potentials at their atoms. The insulator's edges are medians over 6 cells of the glass alone, which PET-MAD quenched and r²SCAN relaxed. They are from PBE0 with 1/ε∞ of exact exchange, in one snapshot of PET-MAD's zero-point and 300 K vibrations. The sheet is cut from the 2H crystal, as r²SCAN+rVV10 relaxes that. Its edges are the free sheet's in HSE06, each moved as spin–orbit coupling moves r²SCAN's. The code is our DFT code, but for the crystal, the spin–orbit shifts and the glass's ε∞, which are VASP's.", "check_against_measurements": {"summary": "This method failed its check, against 20 barriers for holes by photoemission on MoS₂ and WS₂ of one or more layers. A change of insulator was 1.31 eV off (root mean square), where 0.5 was allowed and predicting no change gives 1.28. The values were 1.0 eV off, and the worst, one each of TiO₂ and ZnO, 2.5 eV. Three changes of channel on silica were 0.95 eV off, against 0.57. Six conduction edges by internal photoemission were from 0.4 eV too low to 1.4 eV too high. These figures are from before hydrogen was tethered to the anions in the melt. The channel's gap, which the barrier for electrons subtracts, is unchecked, as are the density, the permittivity and the bonds.", "properties": {}}, "caveats": ["The barriers rest on the dipoles of the film's faces, which the potential and the assumed amount of hydrogen set, and the standard errors leave that out. The potential feels no long-range field, and nothing keeps a film unpolarised. So a stack's barriers are for the film's middle, between faces whose own can differ by 2 eV. An insulator that is grown on a sheet may meet it quite differently, and its screening of the sheet's gap isn't included.", "A stack has a gap if r²SCAN gives it over 0.3 eV at its one k-point. The others are averaged in, and the mean is unsound if they are the majority.", "By our own rule, a cell is partly crystallised if its cations' strongest Bragg peak is over half a perfect crystal's. Glassy ones have 0.15 to 0.4 of it, and some lie between.", "The hybrid's gaps of these glasses can miss those of real films by about 2 eV either way. Silica's is 9.9 eV against a measured 8.9 (Afanas'ev and Stesmans, 2000).", "The quick quench leaves defects in some films, such as molecules of water, or silicon with under four anions."], "against_photoemission": "This very pair wasn't compared. In the check's SiO₂ on monolayer MoS₂, the insulator's conduction edge over the channel's valence edge is 1.41 eV above one group's measured value. In the check's SiO₂ on multilayer MoS₂, the insulator's conduction edge over the channel's valence edge is 0.97 eV above one group's measured value. Nitrogen moves the valence edge, and this design may miss by another amount.", "this_stack": {"electron_barrier_ev": 2.912, "hole_barrier_ev": 0.292, "r2scan_gap_at_one_k_point_ev": 0.014}, "mean_of_all_stacks": {"electron_barrier_ev": 1.53, "hole_barrier_ev": 1.676, "percent_with_a_gap": 81.25}, "partly_crystallised": false, "strongest_bragg_peak_of_the_cations": 0.146, "closest_pair_across_without_hydrogen": {"atoms": "S–Ga", "angstrom": 2.77}, "hydrogens_on_no_anion": 0, "oxygens_with_two_or_more_hydrogens": 0, "silicons_with_under_four_anions": 1, "quench_ps": 15.0, "structure_from_learned_potential": {"lattice_angstrom": [[11.0, 0.0, 0.0], [-5.5, 9.526, 0.0], [0.0, 0.0, 26.951]], "sites_fractional": [["Mo", 0.1762, 0.679, 0.0631], ["S", 0.8421, 0.3431, 0.0067], ["S", 0.8439, 0.3453, 0.1219], ["Mo", 0.3448, 0.0106, 0.0641], ["S", 0.0084, 0.6774, 0.0065], ["S", 0.0107, 0.678, 0.1217], ["Mo", 0.1775, 0.1779, 0.0639], ["S", 0.8433, 0.8447, 0.0068], ["S", 0.8444, 0.8443, 0.1211], ["Mo", 0.3434, 0.5118, 0.0634], ["S", 0.0108, 0.1776, 0.0068], ["S", 0.0112, 0.1788, 0.1219], ["Mo", 0.5094, 0.8438, 0.0642], ["S", 0.1759, 0.511, 0.0055], ["S", 0.1766, 0.5144, 0.1201], ["Mo", 0.5108, 0.3444, 0.0644], ["S", 0.1778, 0.0106, 0.0065], ["S", 0.1783, 0.0111, 0.1206], ["Mo", 0.6762, 0.6775, 0.0643], ["S", 0.344, 0.344, 0.0061], ["S", 0.3432, 0.3452, 0.1216], ["Mo", 0.8433, 0.0112, 0.0644], ["S", 0.5107, 0.6785, 0.006], ["S", 0.509, 0.6773, 0.1216], ["Mo", 0.676, 0.1771, 0.0649], ["S", 0.3441, 0.8455, 0.0061], ["S", 0.3426, 0.8432, 0.1217], ["Mo", 0.8432, 0.5116, 0.0642], ["S", 0.5112, 0.178, 0.007], ["S", 0.5099, 0.1775, 0.1224], ["Mo", 0.0103, 0.8434, 0.0639], ["S", 0.6768, 0.5114, 0.0065], ["S", 0.6773, 0.512, 0.1221], ["Mo", 0.0101, 0.3448, 0.0639], ["S", 0.676, 0.0113, 0.0071], ["S", 0.676, 0.0104, 0.1223], ["Si", 0.8878, 0.3473, 0.3264], ["N", 0.8007, 0.8458, 0.6797], ["N", 0.8918, 0.6856, 0.2624], ["Si", 0.0902, 0.5125, 0.6613], ["Ga", 0.2765, 0.0329, 0.3712], ["O", 0.5329, 0.6944, 0.7224], ["O", 0.8377, 0.0889, 0.9039], ["O", 0.7116, 0.1583, 0.6282], ["O", 0.6255, 0.0056, 0.5485], ["Ga", 0.5312, 0.0252, 0.7108], ["O", 0.4123, 0.6953, 0.251], ["N", 0.1699, 0.5211, 0.7162], ["N", 0.0515, 0.911, 0.4972], ["Ga", 0.1527, 0.1046, 0.4865], ["N", 0.6354, 0.5223, 0.5434], ["Si", 0.4345, 0.8584, 0.3824], ["Ga", 0.1999, 0.9138, 0.5329], ["O", 0.3507, 0.2001, 0.7267], ["O", 0.8313, 0.4478, 0.4686], ["Ga", 0.7839, 0.4983, 0.2663], ["Ga", 0.9869, 0.5483, 0.4262], ["Si", 0.9433, 0.805, 0.4504], ["O", 0.1686, 0.8226, 0.594], ["O", 0.1659, 0.3043, 0.3923], ["Si", 0.5348, 0.4941, 0.594], ["O", 0.606, 0.9707, 0.3874], ["N", 0.8397, 0.2141, 0.4373], ["N", 0.6353, 0.6175, 0.6384], ["N", 0.0638, 0.9687, 0.2345], ["O", 0.4647, 0.7653, 0.5925], ["O", 0.8346, 0.3657, 0.8828], ["Si", 0.6256, 0.1366, 0.5757], ["Ga", 0.5087, 0.6023, 0.3847], ["O", 0.4731, 0.1071, 0.5972], ["O", 0.8699, 0.3923, 0.2713], ["N", 0.5928, 0.345, 0.2638], ["Si", 0.4289, 0.093, 0.8668], ["O", 0.9833, 0.2731, 0.3263], ["Si", 0.9082, 0.0224, 0.6867], ["O", 0.4537, 0.1413, 0.8093], ["O", 0.3991, 0.5064, 0.5773], ["Si", 0.3131, 0.5253, 0.2598], ["O", 0.557, 0.0796, 0.8889], ["N", 0.1393, 0.9397, 0.3247], ["O", 0.9228, 0.04, 0.8171], ["O", 0.9146, 0.7679, 0.6051], ["N", 0.4582, 0.4237, 0.3619], ["Ga", 0.0727, 0.1747, 0.7794], ["Si", 0.748, 0.2743, 0.4747], ["O", 0.319, 0.5841, 0.7908], ["Si", 0.3338, 0.6098, 0.5777], ["N", 0.6941, 0.7894, 0.2204], ["Si", 0.1488, 0.3184, 0.3327], ["O", 0.3823, 0.8287, 0.3273], ["O", 0.3618, 0.9454, 0.5069], ["Si", 0.367, 0.1724, 0.5974], ["O", 0.9314, 0.1009, 0.6313], ["Ga", 0.4206, 0.3259, 0.3037], ["O", 0.021, 0.7244, 0.4267], ["N", 0.6401, 0.7351, 0.3407], ["N", 0.0799, 0.5925, 0.8097], ["Si", 0.006, 0.6892, 0.6033], ["Ga", 0.3857, 0.8528, 0.2614], ["O", 0.3765, 0.1913, 0.897], ["O", 0.0685, 0.3356, 0.7944], ["Ga", 0.8718, 0.8357, 0.2379], ["O", 0.9348, 0.9128, 0.4088], ["O", 0.9607, 0.3572, 0.6509], ["O", 0.2117, 0.7824, 0.2369], ["O", 0.8464, 0.8512, 0.8878], ["O", 0.7386, 0.8568, 0.5788], ["Si", 0.6597, 0.6833, 0.6976], ["N", 0.0652, 0.0919, 0.7171], ["N", 0.3276, 0.7375, 0.8847], ["O", 0.5065, 0.3976, 0.7907], ["O", 0.22, 0.5567, 0.6224], ["O", 0.0786, 0.0809, 0.8997], ["Ga", 0.4125, 0.6747, 0.8446], ["O", 0.7598, 0.411, 0.7837], ["Ga", 0.4191, 0.0739, 0.4589], ["O", 0.9451, 0.5716, 0.5616], ["N", 0.762, 0.6035, 0.8333], ["O", 0.354, 0.9367, 0.4056], ["O", 0.7805, 0.6905, 0.4613], ["O", 0.1872, 0.928, 0.7122], ["Ga", 0.3114, 0.5894, 0.464], ["Si", 0.0927, 0.0448, 0.2933], ["Ga", 0.0895, 0.8032, 0.2741], ["N", 0.202, 0.221, 0.3001], ["Si", 0.5983, 0.8484, 0.5546], ["Si", 0.6921, 0.1369, 0.3998], ["N", 0.2958, 0.1421, 0.4335], ["O", 0.5917, 0.7221, 0.8509], ["Ga", 0.5671, 0.1665, 0.2902], ["Ga", 0.2032, 0.8082, 0.6715], ["Si", 0.7779, 0.7759, 0.6194], ["O", 0.2354, 0.483, 0.3135], ["Ga", 0.1731, 0.7378, 0.8562], ["N", 0.0399, 0.6357, 0.6588], ["O", 0.4268, 0.1587, 0.3294], ["O", 0.829, 0.1114, 0.7072], ["O", 0.28, 0.1269, 0.5456], ["O", 0.2466, 0.1035, 0.64], ["Si", 0.1429, 0.4985, 0.7789], ["N", 0.2464, 0.9512, 0.8703], ["Si", 0.6754, 0.4956, 0.7825], ["Ga", 0.895, 0.5238, 0.8308], ["O", 0.4441, 0.4937, 0.26], ["Ga", 0.7706, 0.4716, 0.5353], ["N", 0.6027, 0.1879, 0.438], ["Ga", 0.0367, 0.2934, 0.4423], ["O", 0.001, 0.6542, 0.8919], ["Ga", 0.3584, 0.6578, 0.714], ["Ga", 0.8209, 0.8639, 0.3568], ["N", 0.7103, 0.273, 0.5362], ["Si", 0.2074, 0.0793, 0.6983], ["O", 0.1165, 0.2444, 0.4903], ["O", 0.5717, 0.7651, 0.5035], ["Ga", 0.6084, 0.6192, 0.4915], ["Ga", 0.3578, 0.3336, 0.4189], ["N", 0.4385, 0.5175, 0.4509], ["O", 0.1171, 0.4925, 0.4424], ["O", 0.5348, 0.0261, 0.249], ["O", 0.724, 0.2117, 0.3416], ["Si", 0.8591, 0.1911, 0.6517], ["O", 0.2658, 0.6127, 0.526], ["O", 0.4011, 0.7131, 0.4093], ["O", 0.3698, 0.8235, 0.6933], ["N", 0.2323, 0.185, 0.8146], ["Si", 0.7336, 0.7227, 0.8555], ["O", 0.9295, 0.4734, 0.3638], ["Si", 0.2184, 0.1114, 0.8698], ["Si", 0.3865, 0.2343, 0.7844], ["Ga", 0.582, 0.6961, 0.2747], ["O", 0.4675, 0.334, 0.6138], ["Si", 0.9208, 0.0226, 0.8754], ["O", 0.1963, 0.4426, 0.2172], ["O", 0.9192, 0.9774, 0.3041], ["O", 0.7024, 0.5957, 0.7353], ["Ga", 0.7442, 0.1759, 0.8901], ["H", 0.1038, 0.4269, 0.2245], ["H", 0.683, 0.8742, 0.2132], ["H", 0.5666, 0.3331, 0.2271], ["H", 0.1259, 0.004, 0.2043], ["H", 0.8993, 0.4116, 0.91], ["H", 0.9669, 0.7097, 0.9079], ["H", 0.3861, 0.8074, 0.9113], ["H", 0.2327, 0.9316, 0.908]]}, "structure_after_r2scan": {"lattice_angstrom": [[11.0, 0.0, 0.0], [-5.5, 9.526, 0.0], [0.0, 0.0, 26.951]], "sites_fractional": [["Mo", 0.2085, 0.7702, 0.0626], ["S", 0.8764, 0.438, 0.0053], ["S", 0.8757, 0.4379, 0.121], ["Mo", 0.3763, 0.1038, 0.0629], ["S", 0.0422, 0.7721, 0.0051], ["S", 0.0422, 0.77, 0.1211], ["Mo", 0.2089, 0.271, 0.0626], ["S", 0.8766, 0.9368, 0.0049], ["S", 0.8741, 0.9376, 0.1202], ["Mo", 0.3751, 0.604, 0.0621], ["S", 0.0433, 0.2715, 0.0042], ["S", 0.0407, 0.2686, 0.1202], ["Mo", 0.5415, 0.9369, 0.0611], ["S", 0.2075, 0.6031, 0.0045], ["S", 0.2097, 0.605, 0.1206], ["Mo", 0.5421, 0.4372, 0.0623], ["S", 0.2092, 0.1034, 0.0056], ["S", 0.2103, 0.1052, 0.1207], ["Mo", 0.7083, 0.7703, 0.0622], ["S", 0.3752, 0.4368, 0.0043], ["S", 0.3759, 0.4381, 0.1203], ["Mo", 0.8757, 0.1043, 0.0615], ["S", 0.542, 0.7697, 0.0035], ["S", 0.5415, 0.7713, 0.1196], ["Mo", 0.7087, 0.2716, 0.0628], ["S", 0.3732, 0.9367, 0.0042], ["S", 0.3766, 0.9361, 0.1203], ["Mo", 0.8755, 0.6045, 0.0626], ["S", 0.5423, 0.2705, 0.0047], ["S", 0.5425, 0.2712, 0.1209], ["Mo", 0.0422, 0.9374, 0.0633], ["S", 0.7089, 0.6037, 0.0042], ["S", 0.7083, 0.6041, 0.1204], ["Mo", 0.0428, 0.4372, 0.0629], ["S", 0.7095, 0.108, 0.0036], ["S", 0.708, 0.1027, 0.1197], ["Si", 0.8824, 0.3252, 0.3263], ["N", 0.7913, 0.8224, 0.6805], ["N", 0.8918, 0.6674, 0.2639], ["Si", 0.079, 0.4879, 0.6617], ["Ga", 0.2737, 0.0132, 0.3712], ["O", 0.5228, 0.6674, 0.7223], ["O", 0.8224, 0.058, 0.9051], ["O", 0.7019, 0.1306, 0.628], ["O", 0.6143, 0.9822, 0.5473], ["Ga", 0.5151, 0.9937, 0.7092], ["O", 0.4118, 0.6772, 0.2505], ["N", 0.1574, 0.4976, 0.7171], ["N", 0.0496, 0.8896, 0.4957], ["Ga", 0.1525, 0.0864, 0.4869], ["N", 0.6278, 0.4989, 0.5436], ["Si", 0.4291, 0.838, 0.3815], ["Ga", 0.1955, 0.8939, 0.5359], ["O", 0.3423, 0.1744, 0.7289], ["O", 0.8254, 0.4263, 0.4689], ["Ga", 0.7854, 0.4803, 0.2676], ["Ga", 0.9798, 0.5246, 0.426], ["Si", 0.9362, 0.7812, 0.4494], ["O", 0.1609, 0.802, 0.5958], ["O", 0.1612, 0.2847, 0.3911], ["Si", 0.5266, 0.4718, 0.5948], ["O", 0.6006, 0.9485, 0.3866], ["N", 0.835, 0.1934, 0.4369], ["N", 0.6289, 0.594, 0.6387], ["N", 0.0636, 0.9471, 0.2331], ["O", 0.4552, 0.7436, 0.5926], ["O", 0.8142, 0.3368, 0.8886], ["Si", 0.6176, 0.1133, 0.5758], ["Ga", 0.4954, 0.5849, 0.3845], ["O", 0.4648, 0.084, 0.5972], ["O", 0.8675, 0.3709, 0.2708], ["N", 0.592, 0.3289, 0.2649], ["Si", 0.4149, 0.0664, 0.8699], ["O", 0.9779, 0.2514, 0.3262], ["Si", 0.9003, 0.9999, 0.688], ["O", 0.4423, 0.1145, 0.8124], ["O", 0.3924, 0.4858, 0.5775], ["Si", 0.3075, 0.5073, 0.2573], ["O", 0.5403, 0.0523, 0.8941], ["N", 0.1381, 0.921, 0.3235], ["O", 0.913, 0.0123, 0.8182], ["O", 0.9067, 0.7486, 0.6044], ["N", 0.4348, 0.4021, 0.359], ["Ga", 0.0634, 0.1498, 0.7811], ["Si", 0.7417, 0.2524, 0.4747], ["O", 0.3084, 0.5651, 0.7908], ["Si", 0.3245, 0.5875, 0.5784], ["N", 0.6928, 0.7665, 0.2195], ["Si", 0.144, 0.2997, 0.3314], ["O", 0.3751, 0.8096, 0.3265], ["O", 0.352, 0.9211, 0.5065], ["Si", 0.3586, 0.1487, 0.5989], ["O", 0.9231, 0.0766, 0.6321], ["Ga", 0.4154, 0.3051, 0.3008], ["O", 0.014, 0.7019, 0.4259], ["N", 0.6345, 0.7051, 0.3395], ["N", 0.0673, 0.5642, 0.8129], ["Si", 0.9975, 0.6685, 0.6039], ["Ga", 0.3871, 0.8356, 0.2605], ["O", 0.3627, 0.1661, 0.8991], ["O", 0.0603, 0.3114, 0.7958], ["Ga", 0.869, 0.8153, 0.2388], ["O", 0.9286, 0.8877, 0.4075], ["O", 0.9501, 0.3328, 0.65], ["O", 0.2147, 0.7657, 0.2342], ["O", 0.8335, 0.8238, 0.8894], ["O", 0.728, 0.8331, 0.579], ["Si", 0.6517, 0.6583, 0.6987], ["N", 0.0572, 0.0686, 0.7183], ["N", 0.3217, 0.7171, 0.8857], ["O", 0.4974, 0.3718, 0.7926], ["O", 0.2103, 0.5334, 0.6229], ["O", 0.0658, 0.0556, 0.9013], ["Ga", 0.4053, 0.6563, 0.8441], ["O", 0.7498, 0.3833, 0.785], ["Ga", 0.4137, 0.0519, 0.459], ["O", 0.9406, 0.5553, 0.5605], ["N", 0.753, 0.5764, 0.835], ["O", 0.349, 0.9155, 0.4055], ["O", 0.7757, 0.6711, 0.4636], ["O", 0.1782, 0.9036, 0.7139], ["Ga", 0.3056, 0.5681, 0.4645], ["Si", 0.0882, 0.0246, 0.292], ["Ga", 0.0912, 0.7865, 0.2703], ["N", 0.1953, 0.2013, 0.2977], ["Si", 0.5884, 0.8257, 0.5545], ["Si", 0.6869, 0.1149, 0.3997], ["N", 0.2908, 0.1206, 0.4333], ["O", 0.5829, 0.697, 0.8481], ["Ga", 0.565, 0.149, 0.2906], ["Ga", 0.1911, 0.7812, 0.6741], ["Si", 0.7694, 0.7548, 0.6203], ["O", 0.2292, 0.4632, 0.3111], ["Ga", 0.1602, 0.709, 0.8593], ["N", 0.0279, 0.6111, 0.6591], ["O", 0.4215, 0.1405, 0.329], ["O", 0.8205, 0.0887, 0.7078], ["O", 0.2699, 0.1024, 0.5469], ["O", 0.2397, 0.0796, 0.6417], ["Si", 0.1303, 0.4735, 0.7798], ["N", 0.2317, 0.9246, 0.8728], ["Si", 0.6663, 0.469, 0.7838], ["Ga", 0.8817, 0.4929, 0.8334], ["O", 0.4346, 0.4694, 0.2571], ["Ga", 0.7657, 0.4496, 0.5358], ["N", 0.5967, 0.1653, 0.4378], ["Ga", 0.0316, 0.2738, 0.4418], ["O", 0.9913, 0.6254, 0.8972], ["Ga", 0.3476, 0.631, 0.7163], ["Ga", 0.8146, 0.8362, 0.3554], ["N", 0.7029, 0.2505, 0.5363], ["Si", 0.1993, 0.0554, 0.7002], ["O", 0.1159, 0.2261, 0.489], ["O", 0.5613, 0.7414, 0.5033], ["Ga", 0.5995, 0.5969, 0.492], ["Ga", 0.345, 0.3108, 0.4188], ["N", 0.4323, 0.4948, 0.4506], ["O", 0.1124, 0.4722, 0.4418], ["O", 0.5344, 0.0102, 0.2489], ["O", 0.7187, 0.1905, 0.3415], ["Si", 0.8501, 0.1665, 0.6522], ["O", 0.258, 0.5901, 0.5261], ["O", 0.3948, 0.6902, 0.4077], ["O", 0.3596, 0.7979, 0.6947], ["N", 0.2224, 0.1605, 0.8165], ["Si", 0.7237, 0.6966, 0.8559], ["O", 0.9222, 0.4518, 0.3634], ["Si", 0.2051, 0.0849, 0.8714], ["Si", 0.377, 0.2085, 0.7868], ["Ga", 0.5771, 0.6689, 0.2727], ["O", 0.4584, 0.3112, 0.6139], ["Si", 0.9079, 0.9951, 0.8766], ["O", 0.1915, 0.4342, 0.2136], ["O", 0.9149, 0.9526, 0.3031], ["O", 0.6933, 0.57, 0.7366], ["Ga", 0.7274, 0.1479, 0.9018], ["H", 0.0993, 0.4192, 0.2215], ["H", 0.6794, 0.8502, 0.2126], ["H", 0.57, 0.3175, 0.2277], ["H", 0.1184, 0.9943, 0.2021], ["H", 0.8691, 0.3931, 0.9166], ["H", 0.9584, 0.6848, 0.9107], ["H", 0.3857, 0.794, 0.9095], ["H", 0.2162, 0.9049, 0.9104]]}, "definitions": "The barrier for holes is the channel's valence edge less the insulator's, and that for electrons is the insulator's conduction edge less the channel's. By our own rule, the glass's valence edge passes over one filled level for every 20 anions, which in oxides usually puts it 0.2 to 0.7 eV under the highest, and with nitrogen can put it further. Its conduction edge passes over up to as many empty levels that are spread over fewer than ten atoms.", "run_times": ["r²SCAN and HSE06 on the channel in our DFT code, 2 runs (3 to 12 atoms): 8 to 30 s each on 16 vCPUs (AMD EPYC, Intel Xeon).", "melt, quench and vibrations of the glass with PET-MAD, 6 runs (126 atoms): 2,041 to 3,072 s each on 4 vCPUs (AMD EPYC).", "r²SCAN relaxation of the glass in our DFT code, 6 runs (126 atoms): 145 to 223 s each on 16 vCPUs (AMD EPYC).", "levels of the glass in our DFT code, once with HSE06 and twice with dielectric-dependent PBE0, 6 runs (126 atoms): 369 to 1,123 s each on 16 vCPUs (AMD EPYC, Intel Xeon).", "melt and quench of the film with PET-MAD, 16 runs (148 atoms): 1,185 to 3,159 s each on 4 vCPUs (AMD EPYC, Intel Xeon).", "relaxation of the sheet on the film with PET-MAD and D3, 16 runs (184 atoms): 229 to 668 s each on 4 vCPUs (AMD EPYC, Intel Xeon).", "r²SCAN+rVV10 relaxation of the stack in our DFT code, 16 runs (184 atoms): 61 to 153 s each on 16 vCPUs (AMD EPYC)."]}